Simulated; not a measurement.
{"formula": "PbCuCoF6", "space_group": "C2/c", "property": "effective masses", "method": {"name": "r²SCAN+U without spin–orbit coupling or phonons, as the bare bands' conductivity masses, averaged over each edge's carriers at 300 K", "program": "The DFT code and BoltzTraP2 26.3.1"}, "notes": ["A carrier's mass is the harmonic mean over directions.", "The distance to the next band is the least at one k-point, among the states within 0.1 eV of the edge.", "The moments are held in their order, which a real crystal may have lost at 300 K. Another order, even of nearly the same energy, can halve or double a heavy mass.", "Values are capped at 50 mₑ. A heavier mass is only rough, and the interpolation's noise can make it far too light.", "These masses can depend strongly on the U, and with the same U two codes differed by a quarter in one of our tests. Real carriers in such a crystal may hop as small polarons, which are left out.", "The remaining notes are on the crystal's structure and ground state.", "r²SCAN+U can choose the wrong magnetic order, or give one to a crystal that really has none."], "caution": "Some of these results are doubtful; see the notes after them.", "structure": {"cell": {"a": 5.53, "b": 9.036, "c": 10.478, "beta": 92.05}, "sites": [["Pb", "4a", 0, 0, 0], ["Cu", "4e", 0, 0.3265, 0.25], ["Co", "4e", 0, 0.6652, 0.25], ["F", "8f", 0.1386, 0.4863, 0.351], ["F", "8f", 0.1669, 0.1909, 0.8661], ["F", "8f", 0.1777, 0.1781, 0.3473]], "relaxed_in": "r²SCAN+U (U = 2.3 eV on Co)", "starting_structure": "a calculated one from the Alexandria database"}, "values": {"electron_mass_mₑ": "over 50", "electron_masses_by_direction_mₑ": {"at 23° from [101]": "over 50", "at 11° from [10−1]": "over 50", "along b": "over 50"}, "electron_density_of_states_mass_mₑ": 30, "effective_density_of_conduction_states_at_300_K_per_cm3": 4e+21, "distance_to_the_next_conduction_band_of_its_spin_eV": 0.0, "hole_mass_mₑ": 29, "hole_masses_by_direction_mₑ": {"at 6° from a": 14, "along b": "over 50", "at 6° from the normal to the ab plane": "over 50"}, "hole_density_of_states_mass_mₑ": 15, "effective_density_of_valence_states_at_300_K_per_cm3": 1.4e+21, "distance_to_the_next_valence_band_of_its_spin_eV": 0.0}, "ground_state": {"method": "r²SCAN+U", "program": "dft", "energy_above_hull_meV_per_atom": 38, "magnetic_order": "antiferromagnetic"}, "notes_on_the_results": {"notes": ["Electrons: 75 mₑ at 23° from [101], 270 at 11° from [10−1] and 320 along b, with a harmonic mean of 150. Their density-of-states mass, with all bands and valleys, is 29.6 mₑ. At the edge's own wavevector, the next band of its spin lies 0.01 eV higher. Among the states within 0.1 eV of the edge, that vertical distance falls to zero.", "Holes: 13.5 mₑ at 6° from a, 70 along b and 72 at 6° from the normal to the ab plane, with a harmonic mean of 29.4. Their density-of-states mass, with all bands and valleys, is 14.9 mₑ. At the edge's own wavevector, the next band of its spin lies 0.03 eV lower. Among the states within 0.1 eV of the edge, that vertical distance falls to zero.", "The gap of these bands, 1.29 eV, is well under HSE06's, 3.39, but HSE06 can overstate the gaps of such compounds, so either may be the nearer.", "The magnetic cell is twice as large as the crystal's primitive cell. That folds the bands, so the next band can be the same one, brought from another wavevector.", "The interpolation failed our checks on a uniform k-mesh of 96 points, so these masses are from one of 288, with any finer points near the band edges.", "The remaining notes are on the crystal's structure and ground state.", "The crystal's relaxation began in space group P-31c with 18 atoms in the primitive cell, and didn't keep that symmetry.", "The crystal has moments on Cu, which has no U, and in our tests on such compounds the gap in r²SCAN+U was typically a third of HSE06's."], "on_the_method": {"known_error": "We have no test on magnets or on bands as narrow as its electrons' and holes', whose masses depend strongly on the functional and the U, and whose real carriers often hop as small polarons."}}, "run_times": {"this_property": ["r²SCAN+U single point with band energies, 14 runs (36 atoms, 72 k-points, spin-polarised): from 47 s (bands at 1 k-point) to 8.0 min (bands at 179 k-points) on 16 vCPUs, summing to 42 min.", "BoltzTraP2, band interpolation and Boltzmann transport, 2 runs (36 atoms, 16 bands): 8 s (58 irreducible k-points) and 9 s (239 irreducible k-points) on 4 vCPUs (AMD EPYC).", "Together these used 11 vCPU-hours."]}}